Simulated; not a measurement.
{"formula": "TlRuOCl4", "space_group": "C2/m", "property": "band gap", "method": {"name": "HSE06, without phonons or spin–orbit coupling", "program": "dft", "known_error": "In our tests HSE06 left no gap in two magnets that are measured to have one of about 1 eV or more."}, "notes": ["The calculation keeps the crystal's symmetry, so it could miss a gap that needs orbitals or charges to order, or atoms to pair.", "Spin–orbit coupling, which is left out, can open a gap in a partly filled 4d or 5d shell.", "An atomic sphere holds only a third to three quarters of a 4d or 5d ion's spin.", "The remaining notes are on the crystal's structure and ground state.", "Without a U, r²SCAN+rVV10 can turn an insulating oxide or halide with moments into a metal.", "The magnetic orders were compared without spin–orbit coupling, which is strong on Ru, and can change which is lowest.", "r²SCAN+rVV10 can give a metal moments that are too large, or that the real one lacks, and can choose the wrong order."], "values": {"band_gap_eV": 0.0, "sizes_of_the_largest_moments_within_atomic_spheres_μB": {"Ru": 0.91}}, "structure": {"cell": {"a": 11.916, "b": 3.682, "c": 7.078, "beta": 108.06}, "sites": [["Tl", "2a", 0, 0, 0], ["Ru", "2d", 0, 0.5, 0.5], ["O", "2c", 0, 0, 0.5], ["Cl", "4i", 0.3541, 0, 0.187], ["Cl", "4i", 0.3588, 0, 0.6686]], "relaxed_in": "r²SCAN+rVV10", "starting_structure": "a calculated one, made by putting other elements into a structure from the Materials Project or the Crystallography Open Database and relaxing it with the learned potential PET-OMat"}, "ground_state": {"method": "r²SCAN+rVV10", "program": "dft", "energy_above_hull_meV_per_atom": 45, "band_gap_eV": 0.0, "band_gap_with_spin_orbit_eV": 0.0, "magnetic_order": "antiferromagnetic"}, "notes_on_the_results": {"notes": ["The valence and conduction bands overlap, by at least 0.09 eV."]}, "run_times": {"this_property": ["HSE06 single point with band energies, 2 runs (14 atoms, 60 k-points, bands at 9 k-points, spin-polarised): 50 to 66 s each on 32 vCPUs (Intel Xeon).", "PBEsol+U single point, 4 runs (14 atoms, 12 k-points, spin-polarised): 4 to 13 s each on 4 vCPUs, summing to 26 s.", "PBEsol+U search for the lowest filling of the orbitals (14 atoms, 12 k-points, spin-polarised, light settings): 13 s on 4 vCPUs (Intel Xeon).", "Together these used 64 vCPU-minutes."]}}